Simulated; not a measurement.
{"film": "amorphous Sn–Zn oxide (Sn:Zn = 1:2)", "defect": "one H in an oxygen vacancy", "series": "Single H atoms in oxygen vacancies in amorphous Sn–Zn oxide (Sn:Zn = 1:2), from site to site", "method": "Plane-wave PAW DFT in our DFT code, at the one k-point (¼, ¼, ¼) and at the film's own fixed lattice. r²SCAN found the structures, with the middle of a smooth cutoff at 330 eV in the searches and then at 540 eV. HSE06, DD-PBE0 and HISS are single points at those structures, at 510 eV. DD-PBE0 has 1/ε∞ = 0.269 of exact exchange, by the film's calculated ε∞, and HISS is a double range-separated hybrid. An even number of electrons was relaxed without spin, and then tested for a lower magnetic state in r²SCAN, but in the hybrids only at saddles with a narrow gap. \"HSE06, relaxed\" is no single point, but has each structure converged again in HSE06. At each charge DFT relaxed starting structures about the site, and for a full shell that stayed there a learned potential proposed more. The lowest form at the site was taken, which needn't be the lowest in the cell. Where hops were searched, it then settled, step by step, into any lower minimum that it reaches with its electrons kept, either over less than 0.2 eV or, if that minimum is no hop away, by a way no higher than its lowest hop. Values are for the settled form unless they say otherwise. Only forms with the H on metal were searched, and a hydroxyl beside trapped electrons may lie lower, as one did by 1.1 eV in r²SCAN in a cell of amorphous SnO₂. Further electrons count as the defect's if a metal within 4.2 Å of the H has a good share of them, so their trap may be a new bond beside it. Some starts at −1 moved metals, an O or the H by 1 to 3 Å to make room for one, and how fast such a form arises is unknown. The learned potential followed up only the first round of those starts, and only where that gave a new or lower form. A formation energy has the Fermi level at the conduction edge, counts O from ½O₂ and H from ½H₂ at rest, and has Kumagai and Oba's correction for a charge's images. A level (q/q′) is the Fermi level at which those charges tie. Levels are counted from the same method's conduction edge in the perfect cell, with its atoms at rest, so a negative one is in the gap and a positive one in the band. That edge is at Γ, from a 2×2×2 mesh. Electrons that spread over more than a quarter of the atoms are the band's, and give no value. Atoms' shares and charges, lengths and harmonic wavenumbers are r²SCAN's. A free energy adds the ideal gas and three modes for each atom that comes or goes, and no other change in the film's vibrations or edges. To see whether the glass itself had relaxed, each full shell's form was undone, with any missing O put back in the best of up to 25 holes. A form one hop away wasn't, and may include such a gain. It's the end of one of the lowest few hops, and others may end lower. A metal counts as bonded to O and to H within 2.6 and 2.35 Å for Sn and 2.5 and 2.25 Å for Zn. A bond to O is broken or made if it passes that by 0.15 Å on both sides. Coordinates are in Å from the O, the vacant site, the H or the middle of two H.", "film's_making": "The film is modelled by 6 cubic and periodic cells of 154 atoms, with no surface and no hydrogen of their own. They're fully oxidised (Sn at +4, Zn at +2), so no cation dopes them, and they have no carriers. A learned potential cooled each from a melt, at 30 K/ps from 1,900 to 700 K, at no pressure. Its cations began mixed at random, and cells so small can't show whether they would separate. 1 more of this film's cells was dropped for beginning to crystallise. r²SCAN relaxed the cells to zero pressure, though a cube keeps a shear stress, mostly of 1 to 2 GPa, and aged them: it put a vacancy (neutral, and +2) or a proton at each O, or a hydride beside each metal atom, relaxed, undid that and relaxed again, and kept forms that were over 0.04 eV lower with no O–O or metal–metal bond. A wider search can still find lower ones. A sputtered or ALD film isn't made so, and its structure may differ.", "known_errors": "A random sample of defects was repeated, across some tens of amorphous oxides of In or Sn with various other cations. At the same structures, 34 r²SCAN levels differed in VASP by 0.03 eV, and 70 formation energies by 0.05 (root mean squares; 2 and 4% of the gap). From each method's conduction edge, 136 levels lay on average 0.53 eV higher in r²SCAN than in the RPA with G₀W₀'s edge, and 0.38 higher in HSE06 (20 and 14% of G₀W₀'s gap). DD-PBE0's and HISS's differed from the RPA's by 2 and 4% of it (root mean squares), though their gaps are 19 and 23% wider. None of those was a one-electron level, or that of a hydroxyl's own search. The following tests are of the same methods in amorphous In–Ga–Zn oxides, and not in this film. At 34 sites r²SCAN's search was repeated with twice the effort and another seed. Of their 60 forms, 49 kept their energy within 0.05 eV. Seven came out lower, by up to 0.4 eV (about 30% of r²SCAN's gap), and four higher, by up to 0.75. Forms in five compositions were relaxed again in cells eight times as large, in r²SCAN at the lower cutoff and with no new search. Some bare vacancies then gave their electrons to the band, and fell by 0.4 to 1.5 eV (30% of r²SCAN's gap or more), so the small cell can hold forms that a film wouldn't. They were all three neutral ones whose filled level lay within 0.3 eV of the conduction edge, three of 13 from there to 0.7, and seven of nine at +1 within 0.6, but none of 13 deeper forms. With electrons kept at the defect, 39 levels moved by 0.05 eV (root mean square; 4% of that gap), and 81 formation energies by 0.06, but 20 others, in which more than five atoms move over 0.5 Å, by 0.18 (15%). Those tests were made before starts that rearrange the film were added at −1. With about twice the starts, that form's energy then stayed within 0.05 eV at 11 of 16 sites, fell at two, by up to 0.7 eV (about half of r²SCAN's gap), and rose at three, by up to 0.5. In cells eight times as large, 20 forms with two electrons trapped beside one H were relaxed again too. Five of the nine whose filled level lay over r²SCAN's conduction edge or within 0.3 eV of it gave them to the band, but none of 11 deeper ones. With their electrons kept, their levels moved by 0.05 eV (root mean square; 3% of r²SCAN's gap).", "lab_check": "Nothing that this method gives for defects in this film has been checked against measurements. Against six measured amorphous oxides with Sn or Mg, HSE06's gaps were on average 31% too narrow, and HISS's and DD-PBE0's 12 and 15% off (root mean squares). What follows is of the same method in oxides of In, Ga and Zn alone. We found no measured thermodynamic level or formation energy of this defect in an amorphous film, so those and their trends with composition are unchecked. In crystalline ZnO, r²SCAN makes H on an O site a shallow donor, as is observed. Five of hydrogen's harmonic wavenumbers in crystalline ZnO and In₂O₃ were 5.3% from measured ones in r²SCAN (root mean square, with the stretches' anharmonicity taken out), which just misses our bar of 5%. This defect's two were 8% low and 5% high. HSE06's gap of amorphous InGaZnO₄ is 21% under measured ones, and DD-PBE0's and HISS's are 8 to 9% over.", "cell": {"atoms": "Sn22 Zn44 O88", "side_Å": 12.43, "film's_density_g/cm³": 5.98}, "site": "cell 3, site 112 (SnZn2), an O that was chosen at random, apart from its cell's others", "that_O_in_the_perfect_film": {"its_metals_(and_how_many_O_each_has)": "Zn at 1.87 Å (4 O), Zn at 1.93 Å (4 O), Sn at 1.98 Å (6 O)", "Bader_charge_e": -1.29, "electron's_potential_energy_over_the_mean_at_O_eV": -0.03, "atoms_within_3.5_Å_xyz": "O 0.00 0.00 0.00; Zn -1.21 -0.49 1.35; Zn -0.54 1.56 -1.00; Sn 0.88 -1.13 -1.37; O 0.67 0.84 -2.48; O 2.69 -0.10 -1.03; Zn 2.72 0.52 0.86; O -1.18 1.45 2.25; O 1.06 -2.77 -0.19; O -0.65 -1.37 -2.68; O 1.70 1.68 2.05; O -3.10 -0.36 0.85; O -0.78 -1.94 2.47; O -0.45 3.21 -0.09; O -2.14 1.31 -2.13; Zn -0.38 -3.27 1.06; Zn -3.31 0.44 -0.90; Sn 0.24 2.96 1.84"}, "cell's_gap_eV": {"r²SCAN": 1.36, "HSE06": 2.47, "DD-PBE0": 3.35, "HISS": 3.37, "HSE06, relaxed": 2.56}, "calculated_static_permittivity_in_the_correction": 14.5, "charges": [{"charge": "+1", "starting_structures": "28", "hydrogen_is": "H on metal", "hydrogen": [{"nearest_O_Å": 2.638, "its_metals": "Zn at 1.74 Å (3 O), Sn at 1.87 Å (5 O)", "Bader_charge_e": -0.4}], "from_the_chosen_site_Å": 0.21, "film's_change": {"furthest_move": "Zn by 1.73 Å", "move_over_0.5_Å": "3 Zn", "bonds_broken": "3 Zn–O", "bonds_made": "4 Zn–O"}, "atoms_within_3.5_Å_xyz": "H 0.00 0.00 0.00; Zn -0.44 1.51 -0.75; Sn 1.00 -0.98 -1.24; O 0.81 0.98 -2.31; O -0.35 -1.70 2.27; O -0.52 -1.22 -2.56; O 2.77 0.06 -0.86; O 1.25 -2.65 -0.16; O -1.01 1.66 2.30; O -1.96 1.40 -1.98; Zn 2.97 0.68 1.01; O -3.05 -0.33 0.99; O -0.26 3.25 -0.04; O 1.84 1.80 2.12; Zn -0.19 -3.16 1.07; Zn -3.20 0.65 -0.72", "H's_wavenumbers_cm⁻¹": [1339, 1163, 621], "formation_energy_eV": {"r²SCAN": 3.17, "HSE06": 3.16, "DD-PBE0": 3.54, "HISS": 3.69, "HSE06, relaxed": 3.21}, "of_which_the_images'_correction_in_r²SCAN_eV": 0.06, "a_lower_form_one_hop_away": {"hop": "from H on metal to a hydroxyl", "barrier_in_r²SCAN_eV": 0.66, "formation_energy_eV": {"r²SCAN": 2.6, "HSE06": 2.49, "DD-PBE0": 2.88, "HISS": 3.1, "HSE06, relaxed": 2.54}}, "to_add_for_a_free_energy_eV": {"for its O, against 0.2 bar of O₂": {"100 °C": -0.4}, "for its H, against 0.05 bar of H₂": {"100 °C": 0.31}, "note": "Those two gases can't be in equilibrium together. In H₂, water sets a far lower potential for O, which wasn't calculated."}}, {"charge": "0", "starting_structures": "6, of which 5 gave electrons to the conduction band", "hydrogen_is": "H on metal", "hydrogen": [{"nearest_O_Å": 2.523, "its_metals": "Zn at 1.70 Å (3 O), Zn at 1.96 Å (3 O), Sn at 2.01 Å (5 O)", "Bader_charge_e": -0.48}], "trapped_electrons": {"of_the_highest_filled_level": "Sn with 4 O has 28% (and gains 0.56 e)"}, "from_the_chosen_site_Å": 0.25, "film's_change": {"furthest_move": "O by 1.24 Å", "move_over_0.5_Å": "1 O and 1 Zn", "bonds_broken": "1 Sn–O and 2 Zn–O", "bonds_made": "3 Zn–O"}, "trapped_electrons'_Kohn–Sham_level_eV": {"r²SCAN": -0.58, "HSE06": -1.27, "DD-PBE0": -2.1, "HISS": -1.94, "HSE06, relaxed": -1.19}, "formation_energy_eV": {"r²SCAN": 4.97, "HSE06": 4.92, "DD-PBE0": 4.97, "HISS": 5.36, "HSE06, relaxed": 4.91}}, {"charge": "−1", "starting_structures": "80, of which 46 gave electrons to the conduction band and 6 trapped their charge elsewhere in the film", "hydrogen_is": "H on metal", "hydrogen": [{"nearest_O_Å": 2.37, "its_metals": "Zn at 1.64 Å (3 O), Zn at 1.69 Å (3 O)", "Bader_charge_e": -0.44}], "trapped_electrons": {"of_the_highest_filled_level": "Sn with 5 O has 23% (and gains 0.94 e), Zn with 3 O has 10% (and gains 0.26 e)", "closest_of_those_metals": "Sn–Zn at 2.71 Å, against 3.49 in the perfect film"}, "from_the_chosen_site_Å": 1.03, "film's_change": {"furthest_move": "Zn by 0.68 Å", "move_over_0.5_Å": "2 Zn", "bonds_broken": "1 Sn–O and 1 Zn–O", "bonds_made": "1 Zn–O"}, "atoms_within_3.5_Å_xyz": "H 0.00 0.00 0.00; Zn -0.60 0.72 -1.35; Zn -0.95 -1.33 0.43; O -1.24 0.58 1.94; O 1.66 0.78 1.71; Sn 0.16 2.04 1.47; O -0.56 2.42 -0.44; Zn 2.67 -0.39 0.49; Sn 0.61 -2.25 -1.60; O 0.51 -0.02 -2.80; O 2.51 -1.08 -1.35; O -2.93 -1.30 0.40; O 2.43 1.62 -1.38; O -2.18 0.38 -2.45; O -0.70 -2.70 1.77", "H's_wavenumbers_cm⁻¹": [1502, 1132, 811], "trapped_electrons'_Kohn–Sham_level_eV": {"r²SCAN": 0.02, "HSE06": -0.61, "DD-PBE0": -1.41, "HISS": -1.16, "HSE06, relaxed": -0.7}, "formation_energy_eV": {"r²SCAN": 4.7, "HSE06": 4.33, "DD-PBE0": 3.99, "HISS": 4.32, "HSE06, relaxed": 4.26}, "of_which_the_images'_correction_in_r²SCAN_eV": 0.08, "to_add_for_a_free_energy_eV": {"for its O, against 0.2 bar of O₂": {"100 °C": -0.4}, "for its H, against 0.05 bar of H₂": {"100 °C": 0.33}, "note": "Those two gases can't be in equilibrium together. In H₂, water sets a far lower potential for O, which wasn't calculated."}}], "level_(+1/−1)_from_the_conduction_edge_eV": {"r²SCAN": 0.76, "HSE06": 0.58, "DD-PBE0": 0.22, "HISS": 0.32, "HSE06, relaxed": 0.53}, "that_level_with_the_lower_forms_one_hop_away_eV": {"r²SCAN": 1.05, "HSE06": 0.92, "DD-PBE0": 0.55, "HISS": 0.61, "HSE06, relaxed": 0.86}, "stable_charge_at_the_conduction_edge,_before_any_hop": {"r²SCAN": "+1", "HSE06": "+1", "DD-PBE0": "+1", "HISS": "+1", "HSE06, relaxed": "+1"}, "those_methods_agree_on_it": true, "formation_energy_of_this_site's_vacancy_with_no_H,_before_any_settling_elsewhere,_by_charge_eV": {"+2": {"r²SCAN": 4.07, "HSE06": 4.29, "DD-PBE0": 5.07, "HISS": 5.33, "HSE06, relaxed": 4.37}, "0": {"r²SCAN": 3.19, "HSE06": 3.0, "DD-PBE0": 3.04, "HISS": 3.38, "HSE06, relaxed": 2.99}}, "energy_of_filling_it_from_H₂,_for_each_H,_with_electrons_at_the_conduction_edge_eV": {"from charge 0 to +1": {"r²SCAN": -0.02, "HSE06": 0.17, "DD-PBE0": 0.51, "HISS": 0.31, "HSE06, relaxed": 0.22}, "from charge +2 to +1": {"r²SCAN": -0.89, "HSE06": -1.13, "DD-PBE0": -1.53, "HISS": -1.64, "HSE06, relaxed": -1.16}}, "notes": ["At charge 0, in r²SCAN, the highest filled level lies over the conduction edge or within 0.6 eV of it, so in a larger cell the band may take its electrons.", "At charge 0, the program warns of unconfirmed_state in r²SCAN, HSE06 and relaxed HSE06.", "At charge −1, in r²SCAN, the highest filled level lies over the conduction edge or within 0.3 eV of it, so in a larger cell the band may take its electrons."], "note_on_the_runs": "A run of rough relaxations has up to four, with the time of all and the steps of the longest.", "run_times": ["rough r²SCAN relaxations of a search, in our DFT code, 46 runs (154 atoms): 77 to 1,557 s each on 4 vCPUs (AMD EPYC, Intel Xeon).", "relaxations with a learned potential, and not DFT, 2 runs (154 atoms): 5 to 6 s each on one shared H100.", "r²SCAN relaxation and single point, in our DFT code, 4 runs (154 atoms): 145 to 2,005 s each on 8 vCPUs (AMD EPYC, Intel Xeon).", "single points in HSE06, DD-PBE0, HISS, with the search for lower states, in our DFT code, 4 runs (154 atoms): 40 to 169 s each on one H100.", "HSE06 relaxation and single point, in our DFT code, 4 runs (154 atoms): 22 to 75 s each on one H100.", "r²SCAN force constants by finite differences, in our DFT code, 3 runs (154 atoms): 183 to 320 s each on 8 vCPUs (AMD EPYC, Intel Xeon).", "the molecule O₂ in each method, in our DFT code (2 atoms): 188 s on 8 vCPUs (Intel Xeon).", "the molecule H₂ in each method, in our DFT code (2 atoms): 237 s on 8 vCPUs (Intel Xeon).", "single points in r²SCAN, HSE06, DD-PBE0, HISS, with the search for lower states, in our DFT code (154 atoms): 2,688 s on 32 vCPUs (Intel Xeon).", "single points in HSE06, with the search for lower states, in our DFT code (154 atoms): 1,592 s on 32 vCPUs (Intel Xeon)."]}